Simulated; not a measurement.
{"formula": "Hg4TeSeS2", "space_group": "I-42m", "property": "core-level binding energy in X-ray photoemission", "of": {"line": "S 2p3/2"}, "method": {"name": "HSE06 without the valence electrons' spin–orbit coupling, with a core electron taken out of one atom in a supercell of 64 atoms, and the valence electrons relaxed (ΔSCF)", "program": "The DFT code for the core holes in HSE06, with its own PAW data, and the DFT code for the rest", "known_error": "In our tests without moments, this calculation in HSE06 missed 25 measured lines of B to Ti by 0.45 eV on average, mostly on the low side. None of those tests took the electron out of a crystal that is treated as having no gap, as is done here."}, "notes": ["The energies are the calculation's own, with no measured line to set their scale. In the supercell, the DFT code's search for a lower state of the electrons was off. Satellites, vibrations and surfaces are left out."], "caution": "The crystal's structure or ground state is in some doubt; see the notes after the results.", "values": {"binding_energy_from_the_fermi_level_eV": 160.57, "counted_from": "the Fermi level"}, "structure": {"cell": {"a": 6.117, "c": 12.222}, "sites": [["Hg", "8i", 0.2406, 0.2406, 0.3649], ["Te", "2a", 0, 0, 0], ["Se", "2b", 0, 0, 0.5], ["S", "4d", 0, 0.5, 0.25]], "relaxed_in": "r²SCAN+rVV10", "starting_structure": "a calculated one from the Alexandria database"}, "ground_state": {"method": "r²SCAN+rVV10", "program": "dft", "energy_above_hull_meV_per_atom": 45, "magnetic_order": "none"}, "notes_on_the_results": {"notes": ["The same calculation in plain r²SCAN gives 162.86 eV. Part of that difference is the core's own, and alike in all of the element's crystals.", "In rigid bands the hole's electron would lie 1.02 eV above the Fermi level on average, so it was taken out of the supercell. The charged supercell's potential is aligned by the far atoms, with no other correction for its images. The crystal may not screen that charge fully, which would leave the energy a little too low. We haven't tested the supercell's size in HSE06.", "The remaining notes are on the crystal's structure and ground state.", "The ground state's bands, in r²SCAN+rVV10, touch or overlap only slightly, and that functional can close a real gap."]}, "run_times": {"this_property": ["HSE06 single point (8 atoms, 128 k-points): 39 s on 16 vCPUs (AMD EPYC).", "r²SCAN+rVV10 single point (8 atoms, 128 k-points): 11 s on 4 vCPUs (Intel Xeon).", "r²SCAN single point (8 atoms, 128 k-points): 12 s on 4 vCPUs (Intel Xeon).", "HSE06 ΔSCF core-level binding energy from a ground state and a spin-polarised core-hole run (64 atoms, 16 k-points): 17 min on 16 vCPUs (Intel Xeon).", "r²SCAN ΔSCF core-level binding energy from a ground state and a spin-polarised core-hole run (64 atoms, 16 k-points): 10 min on 16 vCPUs (Intel Xeon).", "Together these used 7.3 vCPU-hours."]}}